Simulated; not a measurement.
{"formula": "Co2AuSi4", "space_group": "R-3m", "property": "Bader charges", "method": {"name": "r²SCAN, with Bader's analysis of the density", "program": "our DFT code", "known_error": "In our tests on over 100 crystals, our DFT code's and VASP's mean charges of an element differed by 0.01 e in the median, and by about 0.3 e at most, in perchlorates, where our DFT code's match a calculation with all the electrons."}, "notes": ["A Bader charge is not an oxidation state: in a salt it's usually smaller, and in an alloy it also counts how the atoms share the space.", "Our own script averages the atoms' charges, and gives any maximum of the density on a bond between two like atoms of a non-metal or metalloid to those atoms.", "Electrons between the atoms, as in an electride, count as an atom's unless the density has a maximum there.", "The values leave out spin–orbit coupling.", "The remaining notes are on the crystal's structure and ground state.", "r²SCAN puts the magnetic metals Cr, Fe and Co too low in energy beside many of their compounds, so one that has been made can seem unstable, most of all where that element is among its competing phases."], "structure": {"cell": {"a": 3.677, "c": 24.712}, "sites": [["Co", "6c", 0, 0, 0.1031], ["Au", "3a", 0, 0, 0], ["Si", "6c", 0, 0, 0.1959], ["Si", "6c", 0, 0, 0.4026]], "relaxed_in": "r²SCAN", "starting_structure": "a calculated one from the Alexandria database"}, "values": {"mean_charges_e": {"Co": -0.98, "Au": -0.53, "Si": 0.62}, "mean_basin_volumes_Å3": {"Co": 12.8, "Au": 21.7, "Si": 12.3}}, "ground_state": {"method": "r²SCAN", "program": "our DFT code", "energy_above_hull_meV_per_atom": 61, "magnetic_order": "none"}, "run_times": {"this_property": ["Our DFT code, r²SCAN single point with Bader charges (7 atoms, 968 k-points): 32 s on 4 vCPUs (AMD EPYC)."]}}